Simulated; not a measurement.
{"formula": "Ni3S4", "space_group": "Fd-3m", "property": "relaxed structure and formation energy", "method": {"name": "r²SCAN", "program": "dft", "known_error": "On magnetic metals in our tests, it missed measured formation enthalpies by 0.08 eV per atom and volumes by 2% on average. Its competing phases and elements may have used any of our builds. Put on one zero, their energies agreed within 0.13 meV per atom in nine of ten, but about one magnetic run in fifty ended in another state."}, "notes": ["A learned potential took the relaxation's first steps, and DFT finished it. No distortion of lower symmetry was looked for, except any that an order of spins or orbitals brings, so the crystal may be unstable against one.", "The hull is built from a list of measured and predicted phases of these elements, in the same method. Most of those were relaxed by a learned potential and then loosely by DFT, which in a few left the potential's cell as it was.", "In our tests the cohesive energies of 22 transition metals missed by 0.4 eV per atom on average, and a compound carries its elements' errors in proportion.", "The states at the Fermi level are averaged over about 0.1 eV.", "A label such as Ni1 counts that element's sites, in the structure's order.", "The formation energy is relative to ferromagnetic fcc Ni and orthorhombic S₈.", "Without a U, r²SCAN can turn an insulating sulfide or selenide with moments into a metal, as r²SCAN did GaV₄S₈ in our tests, though most such metals had no gap in HSE06 either."], "caution": "Some of these results are doubtful; see the notes after them.", "values": {"formation_energy_eV_per_atom": -0.484, "energy_above_hull_meV_per_atom": 0, "cohesive_energy_eV_per_atom": 4.17, "band_gap_eV": 0.0, "states_at_fermi_level_per_eV_per_atom": 0.41, "unenhanced_sommerfeld_coefficient_mJ_per_K2_per_mol_of_atoms": 0.96, "density_g_per_cm3": 4.84, "volume_Å3_per_atom": 14.93, "magnetic_order": "ferrimagnetic", "kind_of_order_is_decided_in_this_method": true, "net_moment_μB_per_formula_unit": 0.25, "dimensions_of_bonding": 3, "is_polar": false, "nearest_neighbours_Å": {"Ni–S": 2.17}, "neighbours": {"Ni1": "4 S at 2.17 Å [NiS₄ tetrahedron]", "Ni2": "6 S at 2.28 Å [NiS₆ octahedron, angles 86 to 94°]", "S": "4 Ni (1 at 2.17 and 3 at 2.28 Å)"}, "shortest_distances_of_other_pairs_Å": {"Ni–Ni": 3.33}, "lowest_mixture_of_other_formulas": [{"formula": "NiS", "space_group": "P6_3/mmc", "share_of_atoms": 0.571, "formation_energy_eV_per_atom": -0.486}, {"formula": "NiS2", "space_group": "Pa-3", "share_of_atoms": 0.429, "formation_energy_eV_per_atom": -0.429, "structure_is_from": "the Materials Project"}], "energy_above_that_mixture_meV_per_atom": -23}, "measured": ["Measured at an unlisted temperature: a = 9.457 Å (Arkiv for Mineralogi och Geologi 24, 1, 1947; COD 9009863). Cells that old were often given in kX units, and so may be 0.2% too short. The relaxed volume is 1.2% smaller. In the measured cell, the relaxed fractional coordinates put every atom within 0.03 Å of its measured place.", "The measured magnetic order is ferrimagnetic, by magnetic measurements, on a sample made from aqueous solutions, at low temperature (Manthiram and Jeong, Journal of Solid State Chemistry, 1999).", "The measured Curie temperature is about 20 K (quoted by Ghalawat et al., arXiv:2501.16242, 2025).", "A real order can be non-collinear, or repeat over a longer distance than any of the few arrangements that are calculated.", "Measured: density 4.7458 g/cm³ (300 K).", "Measured: density 4.7 g/cm³.", "Measured: density 4.74 g/cm³ (polydymite).", "Measured: formation enthalpy -301.2 kJ/mol (298 K).", "Measured: formation enthalpy -301.11 kJ/mol, or -0.44583 eV/atom (298 K).", "Measured: formation enthalpy -0.446 eV/atom (298 K).", "Measured: volume 15.10 Å³/atom (diffraction)."], "structure": {"origin_choice": 2, "cell": {"a": 9.42}, "sites": [["Ni", "8a", 0.125, 0.125, 0.125], ["Ni", "16d", 0.5, 0.5, 0.5], ["S", "32e", 0.2582, 0.2582, 0.2582]], "relaxed_in": "r²SCAN", "before_relaxation": {"source": "a measured one from the Crystallography Open Database", "space_group": "Fd-3m", "origin_choice": 2, "cell": {"a": 9.457}, "sites": [["Ni", "8a", 0.125, 0.125, 0.125], ["Ni", "16d", 0.5, 0.5, 0.5], ["S", "32e", 0.26, 0.26, 0.26]]}}, "notes_on_the_results": {"notes": ["Through its 4 S, Ni1 shares corners with 12 Ni (Ni–S–Ni 123°). Through its 6 S, Ni2 shares edges with 6 Ni, and corners with 6 Ni (Ni–S–Ni 123°).", "Learned potentials relaxed some other structures of this formula and put them higher, and DFT didn't calculate them. The nearest is in space group C2/m, and is estimated to lie about 90 meV per atom higher.", "The relaxed crystal is itself among the listed phases, one from the Materials Project, and the Materials Project or the COD lists a sample in its space group.", "DFT often gives a metal weak moments that the real one lacks, so this one's may not be real."]}, "run_times": {"relaxation_and_ground_state": ["r²SCAN single point, 6 runs: from 8 s (14 atoms, 4×4×4 k-mesh, spin-polarised) to 85 s (28 atoms, 108 k-points, spin-polarised, light settings) on 4 vCPUs, summing to 2.6 min.", "r²SCAN single point (28 atoms, 108 k-points, spin-polarised, light settings): 4 s on one H100 GPU.", "r²SCAN relaxation (14 atoms, 6×6×6 k-mesh, spin-polarised, 5 steps): 27 s on 4 vCPUs (Intel Xeon 6975P-C).", "r²SCAN single point, 5 runs (14 atoms, 6×6×6 k-mesh, spin-polarised, light settings): 28 s to 6.9 min each on 4 vCPUs, summing to 14 min.", "r²SCAN single point (14 atoms, 6×6×6 k-mesh, spin-polarised, light settings): 18 s on 16 vCPUs (AMD EPYC).", "r²SCAN single point with band energies (14 atoms, 432 k-points, bands at 45 k-points, spin-polarised): 52 s on 4 vCPUs (Intel Xeon Platinum 8375C).", "Together these used 76 vCPU-minutes and 4 s of an H100."]}}